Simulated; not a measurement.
{"formula": "MgMoSn4", "space_group": "I4/mcm", "property": "optical response and colour of a metal", "method": {"name": "r²SCAN", "program": "dft", "known_error": "In our tests on 21 metals, its reflectance near 633 nm missed the measured one by 4 percentage points in the median, but by 19 to 28 in copper, TiN and AuAl₂, and in an earlier test by 38 in VN."}, "notes": ["The spectrum is that of independent particles, without local fields or spin–orbit coupling. The free electrons' damping isn't calculated, but taken as 0.1 eV. The transitions between bands are smeared by 0.1 eV, and their lifetimes, which would smooth peaks and dips, are left out.", "A reflectance is a flat surface's at normal incidence, and the colour is that of its mirror reflection in daylight. They and ε are means over polarisations. The film is free-standing and has that mean ε, and the sunlight is AM1.5G. The sphere is far smaller than the wavelength, and a value for a range is a mean over photon energy.", "The lowest plasmon is taken as the first energy at which ε₁ rises through zero with an ε₂ under 2, or under 5 if that zero is sharp. The strongest peak of energy loss can lie far higher. Over 8 eV ε₁ often grazes zero, so the plasmon can be many eV wide, and another zero could have counted. Its energy hasn't been tested against measurement.", "The remaining notes are on the crystal's structure and ground state.", "r²SCAN puts grey tin, the reference for Sn, about 0.1 eV per atom too far below white tin, the metal (against the real difference in Mehl et al., arXiv:2010.07168). So a metal's formation energy can be about 0.1 eV too high for each Sn atom, as our fit to measured intermetallics also finds, with a wide scatter. That changes its energy above the hull only where elemental Sn is a competing phase."], "values": {"unscreened_plasma_energy_of_free_electrons_eV": 3.1, "least_unscreened_plasma_energy_over_polarisations_eV": 2.63, "polarisation_of_plasmon_and_onset": "along c", "lowest_plasmon_eV": 15.25, "interband_onset_eV": null, "reflectance_percent": {"450 nm": 52, "550 nm": 52, "633 nm": 50, "650 nm": 49}, "permittivity_at_633_nm": {"ε1": 18, "ε2": 19}, "interband_ε2": {"0.5 eV": 68, "0.75 eV": 23, "1 eV": 12, "1.25 eV": 13, "1.5 eV": 9.7, "2 eV": 20, "3 eV": 22, "5 eV": 11}, "colour_CIELAB": {"L*": 77, "a*": -2, "b*": 0, "C*": 2}, "sunlight_absorbed_by_an_opaque_piece_percent": 48, "daylight_through_a_10_nm_film_percent": 19, "width_of_hyperbolic_range_eV": 0.0, "absorption_of_a_small_sphere_in_water_um2_per_um3": {"400 to 700 nm": 8.7, "700 to 1350 nm": 5.0}, "mean_interband_ε2_from_800_to_2500_nm": 20}, "structure": {"cell": {"a": 7.003, "c": 11.197}, "sites": [["Mg", "4c", 0, 0, 0], ["Mo", "4a", 0, 0, 0.25], ["Sn", "16l", 0.1541, 0.6541, 0.145]], "relaxed_in": "r²SCAN", "starting_structure": "a calculated one from the Alexandria database"}, "ground_state": {"method": "r²SCAN", "program": "dft", "energy_above_hull_meV_per_atom": 77, "magnetic_order": "none"}, "notes_on_the_results": {"notes": ["The free electrons' plasma energy is 3.10 eV (2.6 across c and 3.9 along c). The plasmon is given for light polarised along c, where the crystal conducts best. That polarisation's ε₁ first rises through zero at 1.58 eV, but with an ε₂ of 15 that is too damped to count as a plasmon. The lowest zero that is sharp, or has little loss, is the plasmon at 15.25 eV.", "Up to 8 eV, the mean ε₂ of the transitions between bands has a local peak of 25 at 3.4 eV. For light polarised along c, the ε₂ of the transitions between bands is already over 1 at 0.3 eV, the lowest energy that is looked at, so no onset is given. A clear window, in which it stays under 1 just above the plasmon, is looked for only where the plasmon lies under 5 eV.", "Between 0.5 and 5 eV, a small sphere of it in water absorbs with its most prominent peak at 0.88 eV, where its cross-section for each volume is 5.6 μm² per μm³ and ε is −0.20 + 11i for the polarisation that absorbs most. By 5 eV that cross-section has risen further, to 41. The sphere's plasmon needs ε₁ near −3.5 and a small ε₂.", "From 0.89 eV to 1.58 eV, ε₁ is negative for one polarisation and positive for another. But to count as hyperbolic it has to be larger in size than ε₂ in both, and no such range is 0.05 eV wide. Within that stretch it comes nearest at 1.08 eV, where ε is 8.1 + 9.9i across c and −15 + 19i along c."]}, "run_times": {"this_property": ["r²SCAN single point with independent-particle optics (12 atoms, 6×6×6 k-mesh, 169 bands, k·p interpolation between the k-points): 98 s on 4 vCPUs (AMD EPYC)."]}}